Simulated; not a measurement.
{"formula": "FeSiO3", "space_group": "Pbcm", "property": "relaxed structure and ground state", "method": {"name": "PBE", "program": "dft", "in_general": "The crystal is relaxed with density functional theory in a plane-wave PAW code, using PBE, a GGA functional, with spin. DFT starts from a learned potential's guess (PET-MAD or PET-OMat) where that lies near the starting structure, and from the starting structure too where the guess goes far. A few collinear magnetic orders are tried wherever a moment survives, and the relaxation keeps the starting symmetry unless such an order lowers it. All this is at 0 K, for perfectly ordered crystals, without zero-point energy, spin–orbit coupling, a Hubbard U or long-range dispersion forces."}, "values": {"volume_Å3_per_atom": 12.27, "density_g_per_cm3": 3.57, "formation_energy_eV_per_atom": -2.0, "band_gap_eV": 0.5, "least_direct_gap_eV": 0.52, "magnetic_order": "antiferromagnetic", "net_spin_moment_μB_per_formula_unit": 0.0, "largest_atomic_spin_moment_μB": 3.26}, "structure": {"cell": {"a": 10.024, "b": 8.986, "c": 5.449}, "sites": [["Fe", "8e", 0.2488, 0.0987, 0.0117], ["Si", "4d", 0.0475, 0.8378, 0.25], ["Si", "4d", 0.4441, 0.6591, 0.25], ["O", "4c", 0.5957, 0.25, 0], ["O", "4c", 0.9077, 0.25, 0], ["O", "4d", 0.1163, 0.3529, 0.25], ["O", "4d", 0.1252, 0.9977, 0.25], ["O", "4d", 0.3593, 0.5038, 0.25], ["O", "4d", 0.3934, 0.1326, 0.25]], "relaxed_in": "PBE", "starting_structure": "a measured one from the Crystallography Open Database", "before_relaxation": {"space_group": "Pbca", "cell": {"a": 5.239, "b": 18.417, "c": 9.073}, "sites": [["Fe", "8c", 0.1259, 0.1242, 0.1539], ["Fe", "8c", 0.1338, 0.1223, 0.5145], ["Si", "8c", 0.0486, 0.7276, 0.661], ["Si", "8c", 0.211, 0.0268, 0.8346], ["O", "8c", 0.039, 0.6847, 0.166], ["O", "8c", 0.06, 0.6881, 0.5039], ["O", "8c", 0.084, 0.5523, 0.7027], ["O", "8c", 0.182, 0.1977, 0.736], ["O", "8c", 0.193, 0.567, 0.9804], ["O", "8c", 0.215, 0.5611, 0.3374]]}}, "measured": ["The calculation began from the structure of COD 9006422 (Hugh-Jones et al., Physics and Chemistry of Minerals, 1997, doi:10.1007/s002690050042)."], "notes_on_the_results": {"notes": ["Relaxed FeSiO₃: space group Pbcm, 40 atoms in the primitive cell, 12.27 Å³ per atom, 3.57 g/cm³", "The crystal began in space group Pbca with 80 atoms in the primitive cell, and ended within 0.03 Å of this higher symmetry.", "Neighbours: Fe has 4 O at 1.97 to 2.03 Å and 2 Fe at 2.60 and 2.72 Å [FeO₄, with angles of 88 to 158°]. Si1 and Si2 have 4 O at 1.63 to 1.65 Å [SiO₄ tetrahedron, angles 107 to 114°]. O1 and O2 have 2 Si at 1.64 Å (148 to 152° apart). O3, O4, O5 and O6 have 1 Si at 1.63 to 1.65 Å and 2 Fe at 1.97 to 2.03 Å. The shortest Si–Si distance is 3.15 Å and Fe–Si 3.34 Å.", "DFT ends in this structure from a learned potential's guess, which lay near the starting structure.", "Formation energy: −2.000 eV per atom, from ferromagnetic bcc Fe (space group Im-3m), Si (space group Fd-3m) and O₂ molecules.", "Magnetism: antiferromagnetic, with no net moment. Spins are parallel out to 3.85 Å, and opposed in all of the Fe–Fe pairs at 5.29 Å and in all at 5.34 Å. The spins form alternating (100) layers, 5.0 Å apart. The moments within atomic spheres, whose radii are about 0.4 of each atom's shortest bond and so grow with it, are Fe ±3.26, O3 ±0.11, O4 ±0.13, O5 ±0.13, O6 ±0.13 μB.", "This is the lowest state found from 87 collinear starts. On the structure relaxed from parallel spins, rougher runs with fewer k-points give the states these energies in meV per Fe, by the share of Fe–Fe pairs that are opposed: this order (none at 2.60 Å, all at 5.29 Å and all at 5.34 Å), −3.3; none at 2.60 Å, none at 5.29 Å and all at 5.34 Å, −2.0; none at 2.60 Å, half at 5.29 Å and half at 5.34 Å, −1.6; none at 2.60 Å, all at 5.29 Å and none at 5.34 Å, −1.3; parallel, 0; all at 2.60 Å, none at 5.29 Å and none at 5.34 Å, +176. With each relaxed and with the full k-points, this state lies 3.3 meV per Fe below parallel spins. The list leaves out further states, from +43 up. In the list, the state at +176 is a metal.", "Band gap (PBE): 0.50 eV, indirect, from a point near k = (0.5, 0, 0.36) to a point near k = (0.02, 0.42, 0.47). The least direct gap is 0.52 eV, at a point near k = (0.5, 0, 0.43). Here k is in the reciprocal axes of the conventional cell."]}, "run_times": {"this_calculation": ["The learned potential PET-OMat, first guess at the structure, which DFT may not use (80 atoms): 17 s on 4 vCPUs (AMD EPYC).", "PBE single point, 91 runs (spin-polarised): from 12 s to 2.1 min (both of those: 80 atoms, 12 k-points, light settings) on 16 vCPUs, summing to 66 min.", "PBE single point (80 atoms, 12 k-points, light settings): 74 s on 4 vCPUs (Intel Xeon).", "PBE relaxation, 7 runs (80 atoms, spin-polarised): from 53 s (48 k-points, 2 steps) to 11 min (40 k-points, 15 steps) on 16 vCPUs, summing to 26 min.", "PBE single point with band energies, 3 runs (40 atoms, 90 k-points, spin-polarised): from 50 s (bands at 41 k-points) to 64 s (bands at 22 k-points) on 16 vCPUs, summing to 2.8 min.", "Together these used 25 vCPU-hours."]}}